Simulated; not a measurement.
{"formula": "Ca2MnRhO6", "space_group": "P2_1/m", "property": "lattice thermal conductivity", "of": {"temperature_K": 300}, "method": {"name": "the phonons' Boltzmann equation with three-phonon, four-phonon and isotope scattering but none by electrons or spins, and wave-like tunnelling between branches, on forces from r²SCAN+U", "program": "The DFT code, phono3py 4.13 and FourPhonon 1.3, with our own scripts for the force constants", "known_error": "In our test on six metals, against the lattice's part in published calculations that have the electrons' scattering, three came within 15% and three were about 2 to 4 times too high, and four carbides and nitrides that we checked for their high values were 4 to 9 times too high."}, "notes": ["The crystal is taken as perfectly ordered, and any mixing of its elements on one kind of site, as in a solid solution, would usually lower the conductivity, and greatly if their masses differ widely.", "The conductivity is a mean over directions, for the perfect lattice as it is at 0 K, whether or not that survives to this temperature.", "The force constants were fitted to the forces in 70 randomly displaced supercells, without the long-range forces of Born charges, which need a gap.", "The forces are those of the ferrimagnetic state that was calculated, at 0 K. Heat that the spins carry is left out, and so is their scattering of phonons. That scattering would lower the lattice's part, above all where the spins are disordered.", "The strongest bonds set the cubic forces' share, which says little of a loosely held atom.", "The carriers' medians are weighted by the heat that each mode carries, and that of the free path needn't be the product of the other two. These medians follow whichever modes still carry the heat, so more scattering can raise them.", "Branches are counted from the lowest at each wavevector.", "The phonons' mesh has 315 wavevectors, and a listed mode's share of the heat is that of all its equivalent wavevectors together. The modes nearest Γ also stand for the longer waves that the mesh misses, so their shares, and those of the lowest frequencies, depend on the mesh.", "Tunnelling between branches is in the conductivity, and is left out of the shares of the heat and of the medians.", "An element's sites are numbered in the order in which the structure lists them.", "The heat capacity and the diffusivity too are the vibrations' alone.", "The supercells' electrons are smeared by 0.2 eV, which weakens any anomaly that comes from the Fermi surface.", "Wavevectors q are in the reciprocal axes of the conventional cell.", "The remaining notes are on the crystal's structure and ground state.", "r²SCAN+U can choose the wrong magnetic order, or give one to a crystal that really has none."], "caution": "Some of these results are doubtful; see the notes after them.", "structure": {"cell": {"a": 5.289, "b": 7.548, "c": 5.442, "beta": 90.07}, "sites": [["Ca", "2e", 0.0191, 0.25, 0.5565], ["Ca", "2e", 0.4909, 0.25, 0.0518], ["Mn", "2a", 0, 0, 0], ["Rh", "2d", 0.5, 0, 0.5], ["O", "2e", 0.597, 0.25, 0.4726], ["O", "2e", 0.918, 0.25, 0.9768], ["O", "4f", 0.1964, 0.0462, 0.29], ["O", "4f", 0.2951, 0.0449, 0.8026]], "relaxed_in": "r²SCAN+U (U = 1.7 eV on Mn)", "starting_structure": "a calculated one from the Open Quantum Materials Database"}, "values": {"conductivity_W_per_m_K": 7.0, "conductivity_by_axis_W_per_m_K": {"a": 6.5, "b": 7.5, "c": 7.0}, "isotopically_pure_conductivity_W_per_m_K": 7.1, "conductivity_in_100_nm_grains_W_per_m_K": 5.1, "conductivity_by_axis_within_one_100_nm_grain_W_per_m_K": {"a": 4.6, "b": 5.6, "c": 5.0}, "frequency_below_which_heat_is_carried_in_100_nm_grains_cm-1": {"50%": 106, "90%": 250}, "percent_of_heat_by_the_lowest_three_branches_in_100_nm_grains": 63, "lattice_thermal_diffusivity_mm2_per_s": 2.3, "isochoric_heat_capacity_MJ_per_m3_K": 3.0, "heat_carriers": {"median_free_path_nm": 31, "median_speed_km_per_s": 3.8, "median_lifetime_ps": 6.6, "percent_of_heat_capacity_that_carries_half_the_heat": 0.76}, "frequency_below_which_heat_is_carried_cm-1": {"50%": 86, "90%": 215}, "percent_of_heat_by_frequency_cm-1": {"0 to 50": 15, "50 to 100": 44, "100 to 150": 22, "150 to 200": 7, "200 to 250": 5, "250 to 300": 3, "over 300": 4}, "percent_of_heat_by_branch": {"1": 24, "2": 21, "3": 28, "4": 4, "5": 4, "6": 1, "7 to 60": 18}, "modes_that_carry_the_most_heat": [{"branch": 3, "at": "q = (1/9, 0, 0)", "equivalent_wavevectors": 2, "frequency_cm-1": 51, "speed_km_per_s": 7.2, "lifetime_ps": 33, "percent_of_heat": 4.6}, {"branch": 3, "at": "q = (0, 0, 1/7)", "equivalent_wavevectors": 2, "frequency_cm-1": 64, "speed_km_per_s": 7.1, "lifetime_ps": 19, "percent_of_heat": 3.6}, {"branch": 3, "at": "q = (0, 1/5, 1/7)", "equivalent_wavevectors": 4, "frequency_cm-1": 96, "speed_km_per_s": 7.4, "lifetime_ps": 9.4, "percent_of_heat": 3.1}, {"branch": 3, "at": "q = (1/9, 1/5, 0)", "equivalent_wavevectors": 4, "frequency_cm-1": 84, "speed_km_per_s": 7.2, "lifetime_ps": 9.2, "percent_of_heat": 2.8}, {"branch": 3, "at": "q = (0, 1/5, 0)", "equivalent_wavevectors": 2, "frequency_cm-1": 69, "speed_km_per_s": 7.5, "lifetime_ps": 10, "percent_of_heat": 2.2}, {"branch": 1, "at": "q = (1/9, 0, 0)", "equivalent_wavevectors": 2, "frequency_cm-1": 28, "speed_km_per_s": 4.0, "lifetime_ps": 45, "percent_of_heat": 2.0}, {"branch": 1, "at": "q = (1/9, 1/5, 0)", "equivalent_wavevectors": 4, "frequency_cm-1": 45, "speed_km_per_s": 3.9, "lifetime_ps": 22, "percent_of_heat": 1.9}, {"branch": 2, "at": "q = (0, 1/5, 0)", "equivalent_wavevectors": 2, "frequency_cm-1": 40, "speed_km_per_s": 4.4, "lifetime_ps": 24, "percent_of_heat": 1.8}], "heat_capacity_weighted_anharmonic_linewidth_percent_of_frequency": 1.7, "cubic_forces_at_classical_thermal_displacements_percent_of_harmonic": 16, "four_phonon_percent_of_heat_carrying_phonons_scattering": 8, "tunnelling_percent_of_conductivity": 8}, "ground_state": {"method": "r²SCAN+U", "program": "dft", "energy_above_hull_meV_per_atom": 36, "magnetic_order": "ferrimagnetic"}, "notes_on_the_results": {"notes": ["In r²SCAN+U the crystal has no gap, or one of under 0.1 eV. Heat that electrons carry, which is most of a good metal's, is left out, and so is their scattering of phonons. In our test, InAs, InSb and black phosphorus, whose calculated gaps are under 0.1 eV, came within 13% of their measured conductivities. Cu, TiC and θ-TaN came within 15% of the lattice's part in published calculations that have that scattering, but W was 4 times as high. Al was about 2 to 3.5 times as high as published even without it. TiN, HfN, TaC and NbC, which were checked for their high values, were 4 to 9 times as high as published lattice parts.", "The conductivity would be 10% higher without four-phonon scattering, and unchanged in the relaxation-time approximation.", "Our own correction for the longest sound waves, which phono3py's mesh samples poorly, gives 15% of the conductivity.", "The grains' walls are taken to scatter every phonon. The conductivity in grains includes 0.55 W/(m K) of tunnelling, which was calculated again with the walls' scattering added to the modes' widths. The values by axis within one grain include tunnelling.", "Tunnelling isn't calculated again for the mean values without four-phonon scattering and with one isotope of each element, but is held at 0.55 W/(m K).", "By the fitted force constants, the lowest optical mode at Γ is 126 cm⁻¹, with 30% of its kinetic energy on Rh, 29% on Ca (18% on Ca1 and 11% on Ca2), 28% on O (17% on O3 and 11% on O4) and 13% on Mn; and the lowest mode of the waves that double the cell, at q = (0, 1/2, 0), is 84 cm⁻¹, moving the atoms mostly along a, with 33% of its kinetic energy on Rh, 28% on O (10% on O3), 24% on Ca (14% on Ca1 and 11% on Ca2) and 14% on Mn. A mode can be low because its atoms are heavy, so these shares needn't show which atom is held most loosely.", "A separate calculation of its harmonic spectrum, by frozen waves, found no imaginary mode at its own wavevectors.", "The remaining notes are on the crystal's structure and ground state.", "The crystal comes out as a metal with its U, which suits insulators: a U favours moments, and an order of charges or orbitals that would open a gap can be missed.", "The ground state leaves out spin–orbit coupling, which is strong on Rh, and can change or remove the moments, and with them the order and any gap."]}, "run_times": {"this_property": ["Drawing of randomly displaced supercells: 3 s on 4 vCPUs (AMD EPYC).", "r²SCAN+U single point, 74 runs (spin-polarised): from 54 s (60 atoms, 36 k-points) to 5.8 min (100 atoms, 30 k-points) on 16 vCPUs, summing to 2.8 h.", "phono3py and FourPhonon, phonon Boltzmann transport with three-phonon scattering and randomly sampled four-phonon processes, after a fit of force constants to given forces (20 atoms, 315 three-phonon q-points): 4.4 min on 16 vCPUs (Intel Xeon).", "Together these used 46 vCPU-hours."]}}